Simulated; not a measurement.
{"formula": "TiFePd2", "space_group": "P4/mmm", "property": "plasma frequency and Fermi velocity", "method": {"name": "r²SCAN", "program": "The DFT code and BoltzTraP2 26.3.1", "known_error": "In our tests on 28 metals, its plasma frequencies missed the measured ones by 13% in the median and were mostly too high, most of all in the magnets Fe and FeSn, at 1.7 and 2.6 times the measured."}, "notes": ["BoltzTraP2 interpolated the bands from 320 irreducible k-points. The sums over the Fermi surface are at 300 K, without spin–orbit coupling. The plasma frequency is Drude's, unscreened. All electrons are taken to have one mean free path λ, which isn't calculated. Correlations that make electrons heavier are left out.", "These are the figures of the magnetic order that is given, and can change much with that order.", "The remaining notes are on the crystal's structure and ground state.", "r²SCAN puts the magnetic metals Cr, Fe and Co too low in energy beside many of their compounds, so one that has been made can seem unstable, most of all where that element is among its competing phases.", "r²SCAN can give a metal moments that are too large, or that the real one lacks, and can choose the wrong order."], "values": {"plasma_frequency_eV": 4.04, "rms_fermi_velocity_1e5_m_per_s": 4.24, "resistivity_times_mean_free_path_1e-16_ohm_m2": 14.6, "lowest_plasma_frequency_eV": 3.9, "highest_plasma_frequency_eV": 4.31, "resistivity_times_mean_free_path_along_best_axis_1e-16_ohm_m2": 14.2, "resistivity_times_mean_free_path_along_worst_axis_1e-16_ohm_m2": 14.7, "spin_polarisation_of_current_percent": -45}, "structure": {"cell": {"a": 3.858, "c": 3.832}, "sites": [["Ti", "1a", 0, 0, 0], ["Fe", "1c", 0.5, 0.5, 0], ["Pd", "2e", 0, 0.5, 0.5]], "relaxed_in": "r²SCAN", "starting_structure": "a calculated one from the Alexandria database"}, "ground_state": {"method": "r²SCAN", "program": "dft", "energy_above_hull_meV_per_atom": 61, "magnetic_order": "ferrimagnetic"}, "notes_on_the_results": {"notes": ["The plasma frequency is 3.90 eV in the ab plane and 4.31 along c, with a root mean square of 4.04.", "The resistivity times λ is 14.7 × 10⁻¹⁶ Ω m² in the ab plane and 14.2 along c, with a harmonic mean of 14.6.", "The mean plasma frequency is 2.12 eV for the majority spin and 3.44 eV for the minority spin, which add in squares. In these sums the two spins have 0.03 and 0.46 states per eV and atom, with root-mean-square velocities of 8.55 and 3.74 × 10⁵ m/s. With one relaxation time, the current's spin polarisation is 45%, in favour of the minority spin."]}, "run_times": {"this_property": ["r²SCAN single point with band energies (4 atoms, 3,456 k-points, bands at 135 k-points, spin-polarised): 34 s on 4 vCPUs (Intel Xeon).", "r²SCAN single point with band energies, 2 runs (4 atoms, 3,456 k-points, bands at 320 k-points, spin-polarised): 16 to 24 s each on 16 vCPUs.", "BoltzTraP2, band interpolation and Boltzmann transport, 2 runs (4 atoms, 10 bands): 14 s (135 irreducible k-points) and 18 s (320 irreducible k-points) on 4 vCPUs (Intel Xeon).", "Together these used 15 vCPU-minutes."]}}